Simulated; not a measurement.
{"formula": "Ca5Sb3", "space_group": "P6_3/mcm", "property": "relaxed structure and formation energy", "method": {"name": "r²SCAN+rVV10", "program": "dft", "known_error": "On compounds with a large volume per atom in our tests, it missed measured formation enthalpies by 0.06 eV per atom and volumes by 1.7% on average. Its competing phases and elements may have used one too. Put on one zero, their energies agreed within 0.13 meV per atom in nine of ten, but about one magnetic run in fifty ended in another state."}, "notes": ["A learned potential took the relaxation's first steps, and DFT finished it. No distortion of lower symmetry was looked for, except any that an order of spins or orbitals brings, so the crystal may be unstable against one.", "The values with spin–orbit coupling rest on a further run, with no atom moved and the spins started along c. All the others leave it out.", "The hull is built from a list of measured and predicted phases of these elements, in the same method. Most of those were relaxed by a learned potential and then loosely by DFT, which in a few left the potential's cell as it was.", "A label such as Ca1 counts that element's sites, in the structure's order.", "The formation energy is relative to fcc Ca and rhombohedral Sb.", "A real form can lie above another if it is made at high pressure or temperature. DFT can also misrank two forms, as r²SCAN puts rutile above anatase, and hcp Co above bcc.", "r²SCAN+rVV10 can give a metal moments that are too large, or that the real one lacks, and can choose the wrong order."], "caution": "Some of these results are doubtful; see the notes after them.", "structure": {"cell": {"a": 9.012, "c": 6.939}, "sites": [["Ca", "4d", "1/3", "2/3", 0], ["Ca", "6g", 0.2519, 0, 0.25], ["Sb", "6g", 0.6114, 0, 0.25]], "relaxed_in": "r²SCAN+rVV10", "before_relaxation": {"source": "a measured one from the Crystallography Open Database", "space_group": "P6_3/mcm", "cell": {"a": 9.031, "c": 7.025}, "sites": [["Ca", "4d", "1/3", "2/3", 0], ["Ca", "6g", 0.2525, 0, 0.25], ["Sb", "6g", 0.6109, 0, 0.25]]}}, "values": {"formation_energy_eV_per_atom": -1.187, "energy_above_hull_meV_per_atom": 9, "cohesive_energy_eV_per_atom": 3.62, "band_gap_eV": 0.0, "states_at_fermi_level_per_eV_per_atom": 0.09, "unenhanced_sommerfeld_coefficient_mJ_per_K2_per_mol_of_atoms": 0.22, "density_g_per_cm3": 3.85, "volume_Å3_per_atom": 30.5, "magnetic_order": "ferromagnetic", "kind_of_order_is_decided_in_this_method": false, "net_moment_μB_per_formula_unit": 0.94, "formation_energy_with_spin_orbit_eV_per_atom": -1.186, "band_gap_with_spin_orbit_eV": 0.0, "states_at_fermi_level_with_spin_orbit_per_eV_per_atom": 0.09, "dimensions_of_bonding": 3, "is_polar": false, "nearest_neighbours_Å": {"Ca–Sb": 3.08}, "neighbours": {"Ca1": "6 Sb at 3.28 Å and 8 Ca (2 at 3.47 and 6 at 3.84 Å)", "Ca2": "5 Sb (2 at 3.08, 1 at 3.24 and 2 at 3.68 Å) and 6 Ca (4 at 3.84 and 2 at 3.93 Å)", "Sb": "9 Ca (7 at 3.08 to 3.28 and 2 at 3.68 Å)"}, "lowest_mixture_of_other_formulas": [{"formula": "Ca3Sb2", "space_group": "Pnma", "share_of_atoms": 0.625, "formation_energy_eV_per_atom": -1.215, "structure_is_by_analogy": true}, {"formula": "Ca2Sb", "space_group": "I4/mmm", "share_of_atoms": 0.375, "formation_energy_eV_per_atom": -1.066, "structure_is_from": "the Materials Project"}], "energy_above_that_mixture_meV_per_atom": -28}, "measured": ["Measured at an unlisted temperature: a = 9.031 Å and c = 7.025 Å (Leon-Escamilla and Corbett, Chemistry of Materials 18, 4782, 2006; COD 4002403). The relaxed volume is 1.6% smaller. In the measured cell, the relaxed fractional coordinates put every atom within 0.01 Å of its measured place.", "Measured: volume 31.02 Å³/atom (diffraction)."], "notes_on_the_results": {"notes": ["The states at the Fermi level are averaged over about 0.1 eV. Its bands overlap so little that this average may be what gives it most of them, so they and the Sommerfeld coefficient are only rough.", "The crystal lies 9 meV per atom above another structure of this formula, one from the Materials Project in space group Pnma. That structure has a formation energy of −1.196 eV per atom and 30.7 Å³ per atom, and is listed with 32 atoms in its primitive cell. On its own mesh of k-points, that structure's gap is 0.6 eV in r²SCAN+rVV10 (a full calculation may find another magnetic order, and a gap that differs by about 1 eV). The Materials Project or the COD lists a sample in that space group.", "The relaxed crystal is itself among the listed phases, one from the Materials Project, and the Materials Project or the COD lists a sample in its space group.", "The magnetic order is undecided, since a rougher run with opposed spins, which are slight within the atomic spheres, ended near or below parallel spins and wasn't followed up.", "It has no gap, as the valence and conduction bands overlap, by at least 0.14 eV.", "With spin–orbit coupling it has no gap, as the valence and conduction bands, of both spins together, overlap by at least 0.14 eV. Without it there is none, as they overlap by at least 0.14 eV. The two overlaps come from different k-points, so a change in them needn't all be the coupling's.", "Its bands, in r²SCAN+rVV10, touch or overlap only slightly, and that functional can close a real gap."]}, "run_times": {"relaxation_and_ground_state": ["r²SCAN+rVV10 single point, 2 runs (16 atoms): 17 s (150 k-points, light settings) and 23 s (36 k-points, spin-polarised) on 4 vCPUs (AMD EPYC).", "r²SCAN+rVV10 single point, 10 runs: from 10 s (16 atoms, 252 k-points) to 40 s (32 atoms, 108 k-points, spin-polarised, light settings) on 16 vCPUs (AMD EPYC), summing to 3.1 min.", "r²SCAN+rVV10 relaxation, 2 runs (16 atoms, 96 k-points): 11 s (4 steps) and 26 s (spin-polarised, 5 steps) on 16 vCPUs (AMD EPYC).", "r²SCAN+rVV10 single point with band energies, 2 runs (16 atoms, 252 k-points, spin-polarised): 25 s (bands at 17 k-points) and 41 s (bands at 68 k-points) on 16 vCPUs (AMD EPYC).", "r²SCAN+rVV10 single point with density of states (16 atoms, 80 k-points, 640-point k-mesh for the density of states, spin-polarised): 21 s on 16 vCPUs (AMD EPYC).", "r²SCAN+rVV10+SOC single point with density of states (16 atoms, 80 k-points, 640-point k-mesh for the density of states): 6.3 min on 16 vCPUs (AMD EPYC).", "r²SCAN+rVV10+SOC single point with band energies (16 atoms, 80 k-points, bands at 11 k-points): 2.8 min on 16 vCPUs (AMD EPYC).", "Together these used 3.8 vCPU-hours."]}}